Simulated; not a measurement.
{"formula": "GaP", "crystal": "GaP", "space_group": "F-43m", "property": "how much a point defect lowers the lattice thermal conductivity", "of": {"defect": "La on Ga's site", "site": "4a (0, 0, 0)", "charge": 0, "unpaired_electrons": 0, "guest's_distance_from_that_site_in_r²SCAN_Å": 0.0, "masses_amu": {"La": 138.9, "Ga": 69.7}, "1e20_per_cm3_as_percent_of_the_atoms": 0.2}, "series": ["Defects on Ga's site in GaP, at a charge of 0, as scatterers of heat", "La on Ga's site in GaP, at each charge, as a scatterer of heat", "La on Ga's site in different crystals, at a charge of 0, as a scatterer of heat"], "method": {"programs": "VASP 6.6.1 for the forces, phono3py 4.13 for three-phonon scattering and the Boltzmann equation, FourPhonon 1.3 for four-phonon scattering, and our own scripts for the sum over the three lowest branches, isotope scattering (by Tamura's formula), relaxations, force constants and T-matrix", "steps": ["The defect's spin and starting structure were taken from a separate search of ours in VASP, among several structures.", "It was relaxed in r²SCAN in supercells of 64 and 216 sites, and from r²SCAN's structure in HSE06 and in PBEsol in 64, each at that method's own lattice constants. Since one k-point can distort a defect in the small supercell, r²SCAN relaxed it there with 4 symmetric ones, and the force that one alone then leaves was taken out of the other two methods' relaxations. Its distances and stretching constants are given for the large supercell in r²SCAN, and for the small one in the other two.", "In each of those, force constants were calculated for the guest and its first neighbours, and for any far-moved or spin-bearing atoms and their neighbours, by moves of ±0.02 Å, with symmetry used for equivalent atoms. HSE06 and PBEsol take the change from the small supercell to the large one from r²SCAN. Further out, to about 11 Å, the change in the force constants comes from the defect's strain and the pure crystal's third-order constants.", "Each phonon's rate of scattering is the T-matrix's, which holds to all orders for one defect in an endless crystal (after Mingo and others, 2010). It's averaged over the defect's orientations, multiplied by the concentration, and added to the phonon's other rates. A rate that is given for a frequency is a weighted mean over the phonons within about 12% of it, each scaled to it as the fourth power (or within about 20% and as the square, for the pure crystal's). So near a sharp resonance it can be far from the rate at that very frequency. Mass and bonds interfere, so their separate parts don't add up to the whole. A resonance here is a frequency at which one scattering channel's phase shift rises through an odd multiple of π/2, where that channel scatters as strongly as it can. It may be sharp or very broad, and is counted only if the shift goes on by at least 0.1π before it falls back. The shifts are found with the crystal's spectrum smoothed over about 0.2% of its highest frequency, so a resonance that needs a sharper feature of that spectrum, such as a flat band's edge, isn't counted. In 200 tests on coarser grids of frequencies and wavevectors, 96% gave the same result within 3%. In the others the lowest resonance moved by up to 60%, or was found on only one grid.", "The pure crystal was relaxed in each method, at 0 K and with no thermal expansion. HSE06's was relaxed in r²SCAN with the hybrid's change in the forces and stress added, as found in a supercell of 64 atoms.", "Its harmonic force constants come from moving each atom by ±0.02 Å, in r²SCAN in a supercell of 216 atoms. HSE06's and PBEsol's are those, plus the method's own difference from r²SCAN in 64 atoms. Each supercell has one k-point, away from Γ, and a cutoff of 420 eV. The host's Ga has its d shell in the PAW core. The dipoles' long-range part has VASP's Born charges in PBEsol, and the electronic permittivity in r²SCAN from our DFT code. It's multiplied by 1.02 in HSE06 and 0.89 in PBEsol, as fitted to their distant force constants.", "Its third- and fourth-order constants were fitted to the forces in small, randomly shaken supercells, in r²SCAN and in PBEsol. HSE06 has no fit of its own. It takes r²SCAN's, with the third order multiplied by 1.01, the ratio of the two methods' cubic forces in one shaken supercell.", "The conductivity is the lattice's alone, with three-phonon, four-phonon and natural isotope scattering, and is a mean over directions unless one is named. Relaxation times were summed over a mesh of 29,791 wavevectors, except in the three lowest branches, which our own script summed over 6,000 distinct ones that crowd towards Γ. There the three- and four-phonon rates are interpolated, with the three-phonon ones near Γ calculated on meshes two and four times as fine. For longer waves than were calculated, both are taken to fall as the square of the frequency. What the full solution of the Boltzmann equation adds to the relaxation times' result was taken from a mesh of 9,261 wavevectors, and the tunnelling between branches was added."], "known_error": "This method missed our pass mark against measurements at 300 K. For 11 impurities that give few free carriers, r²SCAN's added thermal resistivity is typically off by a factor of 1.6, either way, where the mark was 1.5. The worst three are off by 2.5 to 3, and the conductivity itself typically by 22%. Of 21 pairs of their samples that differ clearly, 15 are in the right order. A twelfth impurity gave no result. The change in the force constants is cut off beyond the nearest atoms, in every method alike. Against r²SCAN's own forces for a frozen sound wave, on ten dopants, that put the bonds' part of the scattering off by about 10% in the middle of the acoustic band, and by a typical factor of 1.5 (2.7 at worst) at the lowest frequencies tested, either way. Against published calculations of 12 defects, r²SCAN's added resistivity is within 40% for nine. For three shallow dopants it's about two to four times smaller than theirs, which we haven't explained."}, "results": {"r²SCAN": {"mean_conductivity_at_300_K_W_per_m_K": {"pure": 103, "1e17 per cm³": 102, "1e18 per cm³": 96.2, "1e19 per cm³": 67.7, "1e20 per cm³": 27.8, "1e21 per cm³": 8.82}, "defects_per_cm3_that_lower_it_by": {"a tenth": 1.7e+18, "half": 2.3e+19}, "with_1e20_defects_per_cm3": {"fall_at_300_K_percent": 73, "added_thermal_resistivity_at_300_K_m_K_per_kW": 26, "conductivity_at_300_K_with_part_of_the_scattering_W_per_m_K": {"the change of mass alone": 47.6, "the change of the bonds alone": 29.0}, "other_conductivities_W_per_m_K": {"at 200 K": {"pure": 173, "with_defects": 36.4}, "at 400 K": {"pure": 71.1, "with_defects": 23.0}, "at 600 K": {"pure": 42.1, "with_defects": 17.5}, "with boundaries that limit free paths to 20 nm, at 300 K": {"pure": 8.03, "with_defects": 5.98}, "with boundaries that limit free paths to 100 nm, at 300 K": {"pure": 22.3, "with_defects": 11.9}, "with boundaries that limit free paths to 1000 nm, at 300 K": {"pure": 58.9, "with_defects": 18.4}}, "below_which_half_of_the_heat_is_carried_by_relaxation_times_at_300_K": {"frequency_THz": {"pure": 2.1}, "free_path_nm": {"pure": 770}}, "mean_scattering_rates_of_phonons_at_300_K_per_ns": {"0.5 THz": {"by_the_defects": 0.33, "by_their_mass_alone": 0.0094, "by_their_bonds_alone": 0.26, "in_the_pure_crystal": 0.77}, "1 THz": {"by_the_defects": 360, "by_their_mass_alone": 0.19, "by_their_bonds_alone": 14, "in_the_pure_crystal": 5.0}, "1.5 THz": {"by_the_defects": 24, "by_their_mass_alone": 1.7, "by_their_bonds_alone": 160, "in_the_pure_crystal": 3.6}, "2 THz": {"by_the_defects": 38, "by_their_mass_alone": 15, "by_their_bonds_alone": 39, "in_the_pure_crystal": 3.9}, "3 THz": {"by_the_defects": 79, "by_their_mass_alone": 39, "by_their_bonds_alone": 79, "in_the_pure_crystal": 28}, "4 THz": {"by_the_defects": 65, "by_their_mass_alone": 22, "by_their_bonds_alone": 58, "in_the_pure_crystal": 160}}}, "lowest_resonance": {"frequency_THz": 1.1}, "the_guest's_neighbours": [{"to": "4 P", "distance_Å": 2.75, "stretching_constant_eV_per_Å2": 7.3}], "Ga's_neighbours_in_the_pure_crystal": [{"to": "4 P", "distance_Å": 2.37, "stretching_constant_eV_per_Å2": 6.4}], "principal_stiffnesses_against_moving_that_atom_alone_eV_per_Å2": {"La": [9.7, 9.7, 9.7], "Ga in the pure crystal": [10.9, 10.9, 10.9]}}, "HSE06": {"mean_conductivity_at_300_K_W_per_m_K": {"pure": 113, "1e17 per cm³": 112, "1e18 per cm³": 105, "1e19 per cm³": 72.4, "1e20 per cm³": 30.4, "1e21 per cm³": 10.1}, "defects_per_cm3_that_lower_it_by": {"a tenth": 1.4e+18, "half": 2.2e+19}, "with_1e20_defects_per_cm3": {"fall_at_300_K_percent": 73, "added_thermal_resistivity_at_300_K_m_K_per_kW": 24, "conductivity_at_300_K_with_part_of_the_scattering_W_per_m_K": {"the change of mass alone": 51.1, "the change of the bonds alone": 31.8}, "other_conductivities_W_per_m_K": {"at 200 K": {"pure": 189, "with_defects": 40.2}, "at 400 K": {"pure": 78.3, "with_defects": 25.1}, "at 600 K": {"pure": 46.7, "with_defects": 18.9}, "with boundaries that limit free paths to 20 nm, at 300 K": {"pure": 8.41, "with_defects": 6.23}, "with boundaries that limit free paths to 100 nm, at 300 K": {"pure": 23.6, "with_defects": 12.5}, "with boundaries that limit free paths to 1000 nm, at 300 K": {"pure": 63.2, "with_defects": 19.4}}, "below_which_half_of_the_heat_is_carried_by_relaxation_times_at_300_K": {"frequency_THz": {"pure": 2.1}, "free_path_nm": {"pure": 840}}, "mean_scattering_rates_of_phonons_at_300_K_per_ns": {"0.5 THz": {"by_the_defects": 0.21, "by_their_mass_alone": 0.0091, "by_their_bonds_alone": 0.17, "in_the_pure_crystal": 0.75}, "1 THz": {"by_the_defects": 37, "by_their_mass_alone": 0.19, "by_their_bonds_alone": 6.2, "in_the_pure_crystal": 4.4}, "1.5 THz": {"by_the_defects": 33, "by_their_mass_alone": 1.6, "by_their_bonds_alone": 440, "in_the_pure_crystal": 3.4}, "2 THz": {"by_the_defects": 36, "by_their_mass_alone": 14, "by_their_bonds_alone": 41, "in_the_pure_crystal": 3.5}, "3 THz": {"by_the_defects": 78, "by_their_mass_alone": 41, "by_their_bonds_alone": 79, "in_the_pure_crystal": 24}, "4 THz": {"by_the_defects": 63, "by_their_mass_alone": 22, "by_their_bonds_alone": 56, "in_the_pure_crystal": 120}}}, "lowest_resonance": {"frequency_THz": 1.2}, "the_guest's_neighbours": [{"to": "4 P", "distance_Å": 2.73, "stretching_constant_eV_per_Å2": 7.8}], "Ga's_neighbours_in_the_pure_crystal": [{"to": "4 P", "distance_Å": 2.37, "stretching_constant_eV_per_Å2": 6.7}], "principal_stiffnesses_against_moving_that_atom_alone_eV_per_Å2": {"La": [10.0, 10.0, 10.0], "Ga in the pure crystal": [11.3, 11.3, 11.3]}}, "PBEsol": {"mean_conductivity_at_300_K_W_per_m_K": {"pure": 98.3, "1e17 per cm³": 97.5, "1e18 per cm³": 92.0, "1e19 per cm³": 65.1, "1e20 per cm³": 26.9, "1e21 per cm³": 8.67}, "defects_per_cm3_that_lower_it_by": {"a tenth": 1.7e+18, "half": 2.4e+19}, "with_1e20_defects_per_cm3": {"fall_at_300_K_percent": 73, "added_thermal_resistivity_at_300_K_m_K_per_kW": 27, "conductivity_at_300_K_with_part_of_the_scattering_W_per_m_K": {"the change of mass alone": 47.2, "the change of the bonds alone": 28.0}, "other_conductivities_W_per_m_K": {"at 200 K": {"pure": 168, "with_defects": 35.2}, "at 400 K": {"pure": 66.4, "with_defects": 22.3}, "at 600 K": {"pure": 38.3, "with_defects": 16.8}, "with boundaries that limit free paths to 20 nm, at 300 K": {"pure": 8.13, "with_defects": 5.93}, "with boundaries that limit free paths to 100 nm, at 300 K": {"pure": 22.0, "with_defects": 11.5}, "with boundaries that limit free paths to 1000 nm, at 300 K": {"pure": 56.3, "with_defects": 17.6}}, "below_which_half_of_the_heat_is_carried_by_relaxation_times_at_300_K": {"frequency_THz": {"pure": 2.0}, "free_path_nm": {"pure": 760}}, "mean_scattering_rates_of_phonons_at_300_K_per_ns": {"0.5 THz": {"by_the_defects": 0.61, "by_their_mass_alone": 0.011, "by_their_bonds_alone": 0.44, "in_the_pure_crystal": 0.88}, "1 THz": {"by_the_defects": 210, "by_their_mass_alone": 0.25, "by_their_bonds_alone": 160, "in_the_pure_crystal": 3.4}, "1.5 THz": {"by_the_defects": 17, "by_their_mass_alone": 2.4, "by_their_bonds_alone": 27, "in_the_pure_crystal": 3.5}, "2 THz": {"by_the_defects": 60, "by_their_mass_alone": 31, "by_their_bonds_alone": 53, "in_the_pure_crystal": 5.6}, "3 THz": {"by_the_defects": 72, "by_their_mass_alone": 24, "by_their_bonds_alone": 71, "in_the_pure_crystal": 32}, "4 THz": {"by_the_defects": 61, "by_their_mass_alone": 21, "by_their_bonds_alone": 58, "in_the_pure_crystal": 110}}}, "lowest_resonance": {"frequency_THz": 0.89}, "the_guest's_neighbours": [{"to": "4 P", "distance_Å": 2.73, "stretching_constant_eV_per_Å2": 7.3}], "Ga's_neighbours_in_the_pure_crystal": [{"to": "4 P", "distance_Å": 2.37, "stretching_constant_eV_per_Å2": 6.5}], "principal_stiffnesses_against_moving_that_atom_alone_eV_per_Å2": {"La": [9.3, 9.3, 9.3], "Ga in the pure crystal": [10.6, 10.6, 10.6]}}}, "agreement": "At 300 K, 1e20 of these defects per cm³ lower the mean conductivity by 73% in r²SCAN, 73% in HSE06 and 73% in PBEsol. So the methods agree closely on the added resistivity, whose largest value is 1.12 times the smallest. Beside that of the Ga that it replaces, the guest's mean stiffness is 11% lower in r²SCAN, 11% lower in HSE06 and 13% lower in PBEsol. In every method the change of the bonds alone scatters more than that of mass. The lowest resonance is at 1.1 THz in r²SCAN, 1.2 THz in HSE06 and 0.89 THz in PBEsol.", "structure": {"host": {"cell_in_Å": {"r²SCAN": {"a": 5.467}, "HSE06": {"a": 5.463}, "PBEsol": {"a": 5.474}}, "sites_in_r²SCAN": [["Ga", "4a", 0.0, 0.0, 0.0], ["P", "4c", 0.25, 0.25, 0.25]], "starting_structure": "a measured one from the Crystallography Open Database"}, "the_guest's_place_in_r²SCAN_as_fractions_of_the_cell": [0.0, 0.0, 0.0], "nearby_atoms_in_r²SCAN_in_Å_from_the_guest_with_x_along_a_and_y_in_the_plane_of_a_and_b": [["La", 0.0, 0.0, 0.0], ["P", 1.59, 1.59, 1.59], ["P", -1.59, -1.59, 1.59], ["P", -1.59, 1.59, -1.59], ["P", 1.59, -1.59, -1.59], ["Ga", 2.8, 2.8, 0.01], ["Ga", -2.8, -2.8, 0.01], ["Ga", -2.8, 0.01, -2.8], ["Ga", -0.01, 2.8, -2.8], ["Ga", 2.8, 0.01, 2.8], ["Ga", -0.01, -2.8, 2.8], ["Ga", 2.8, -2.8, -0.01], ["Ga", 0.01, -2.8, -2.8], ["Ga", 2.8, -0.01, -2.8], ["Ga", -2.8, 2.8, -0.01], ["Ga", -2.8, -0.01, 2.8], ["Ga", 0.01, 2.8, 2.8]]}, "notes": {"on all the methods": ["These values are for this defect alone, spread at random, with no clusters or precipitates. The higher concentrations may be far more than the crystal can dissolve.", "Spin–orbit coupling is left out.", "In r²SCAN, the added resistivity at 1e20 per cm³ changes by 0.47% without the finest mesh of wavevectors, by relaxation times.", "In the small supercell, one k-point leaves a force of up to 0.24 eV/Å in r²SCAN on the structure that was relaxed with several. So the defect feels its periodic images strongly there, and the other methods' differences from r²SCAN are less sure.", "The pure crystal's own force constants and scattering rates were calculated once beforehand, in 113 core-hours, which the runs below leave out."], "on r²SCAN": ["The guest is held so loosely that it would move by 0.17 Å (root mean square) along its softest direction at 300 K, against 0.08 Å in the pure crystal. Harmonic force constants describe that poorly, so these values are rough.", "Left free, it lost some of the symmetry of r²SCAN's structure in the small supercell, but gained only 1 meV by that. The single k-point lacks that symmetry too and is the likely cause, so it was relaxed again with the symmetry held, and that is the structure used."], "on PBEsol": ["The guest is held so loosely that it would move by 0.20 Å (root mean square) along its softest direction at 300 K, against 0.09 Å in the pure crystal. Harmonic force constants describe that poorly, so these values are rough.", "Left free, it lost some of the symmetry of r²SCAN's structure in the small supercell, but gained only 2 meV by that. The single k-point lacks that symmetry too and is the likely cause, so it was relaxed again with the symmetry held, and that is the structure used."]}, "run_times": ["r²SCAN relaxation in VASP, 4 runs (64 to 216 atoms): 360 to 1,577 s each on 32 vCPUs (AMD EPYC, Intel Xeon).", "r²SCAN relaxation in VASP (64 atoms): 64 s on 16 vCPUs (Intel Xeon).", "r²SCAN force constants in VASP (64 atoms): 689 s on 16 vCPUs (AMD EPYC).", "the change in the force constants, and the supercell's stability, 4 runs: 2 to 3 s each on 4 vCPUs (AMD EPYC, Intel Xeon).", "r²SCAN force constants in VASP, 3 runs (216 atoms): 1,439 to 2,405 s each on 32 vCPUs (AMD EPYC, Intel Xeon).", "the T-matrix, and the Boltzmann equation in phono3py, 3 runs: 324 to 374 s each on 16 vCPUs (AMD EPYC).", "the scattering's phase shifts, for any resonances, 3 runs: 105 to 110 s each on 16 vCPUs (AMD EPYC, Intel Xeon).", "HSE06 relaxation in VASP (64 atoms): 432 s on 16 vCPUs (AMD EPYC).", "HSE06 force constants in VASP (64 atoms): 2,497 s on 16 vCPUs (AMD EPYC).", "PBEsol relaxation in VASP, 2 runs (64 atoms): 39 to 114 s each on 16 vCPUs (AMD EPYC, Intel Xeon).", "PBEsol force constants in VASP (64 atoms): 225 s on 16 vCPUs (AMD EPYC)."]}